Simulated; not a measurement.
{"material": "amorphous Sn₅₄In₂₉Ge₁₇ oxide", "family": "amorphous oxide semiconductors", "design": {"base": "Sn", "second": "Ge", "second_percent": 17, "third": "In", "third_percent": 29, "fourth": null, "fourth_percent": 0}, "nominal_atomic_percent": {"Ge": 5.95, "In": 10.16, "O": 64.97, "Sn": 18.91}, "method": "One cell of this glass, which learned potentials quenched from the melt and DFT then relaxed. One cell's values scatter about the glass's. Springs kept the hot anions from pairing. So fast a quench leaves more disorder than a real glass has, and the composition may really crystallise or unmix. VASP then calculated the cells in r²SCAN+rVV10 at one k-point, without spin. A cell counts as relaxed if no force is over 0.15 eV/Å. A learned potential proposes how the ions follow a strain or a field, and directions in which it slides are pinned. That can leave one cell's modulus a fifth too high. The moduli are Voigt's averages, an upper bound. Neighbours are counted within 1.32 times the cation's usual distance to its three nearest anions, and their means are over the cations. The mean bond length averages each kind of bond's median. The formation energy is from the elements' crystals and molecules, whose runs had their own cutoff and k-meshes, with no correction. The electrons' responses are plain r²SCAN's. ε∞ is from our DFT code, by perturbation theory on a 3×3×3 mesh, with the cells as VASP had relaxed them. The ions' part of κ is VASP's, with Born charges from a finite field at one k-point. The spectrum is VASP's, of independent electrons on a 3×3×3 mesh, with the empty bands raised by HSE06's shift. Tauc's line is fitted where α is 30,000 to 200,000 per cm, and no gap is given where it ends well below the cells' lowest transitions. The index is at 633 nm, from our DFT code's ε∞, with that spectrum's dispersion.", "check_against_measurements": {"summary": "Against measurements on dense films and bulk glasses of oxides and oxynitrides, this method's mean error, and its root-mean-square error in a change, were: density 1% low and 5% (45 cases); Young's modulus 18% low and 21% (29 cases); index 1% high and 3% (34 cases); dielectric constant κ 3% low and 37% (76 cases); Tauc gap 13% low and 23% (31 cases, and 1 with no value). Over amorphous materials of all sorts, they were 1% high and 2% for 50 bond lengths, and 1% high and 13% for 53 coordination numbers. No formation energy or thermal conductivity was compared. Those cases had ε∞ from VASP's finite field at one k-point, so the index and κ with our DFT code's ε∞ haven't been compared with measurements.", "properties": {"density": {"bar": "met", "least_change_taken_as_resolved": "12%"}, "Young's modulus": {"bar": "missed, with an error in a change of 21% (23% among films), against a bar of 11% and 64% for predicting no change", "least_change_taken_as_resolved": "26%"}, "refractive index": {"bar": "missed, with an error in a change of 4.1% among films, against a bar of 3.5% and 19% for predicting no change", "least_change_taken_as_resolved": "7%"}, "dielectric constant κ": {"bar": "missed, with an error in a change of 37% (45% among films), against a bar of 15% and 90% for predicting no change", "least_change_taken_as_resolved": "57%"}, "mean bond length": {"bar": "missed, with an error in a change of 2.7% among films, against a bar of 2% and 22% for predicting no change", "least_change_taken_as_resolved": "4%"}, "mean coordination number": {"bar": "missed, with an error in a change of 13% (15% among films), against a bar of 10% and 69% for predicting no change", "least_change_taken_as_resolved": "17%"}}}, "atoms_in_the_cell": {"Ge": 6, "In": 10, "O": 65, "Sn": 19}, "density_g_per_cm3": 6.07, "youngs_modulus_gpa": 81.478, "mean_coordination": 5.257, "mean_bond_length_angstrom": 2.041, "formation_energy_ev_per_atom": -1.728, "static_dielectric_constant": 13.299, "refractive_index": 2.053, "bulk_modulus_gpa": 70.696, "shear_modulus_gpa": 31.148, "electronic_dielectric_constant": 4.017, "hse06_gap_between_levels_at_gamma_ev": 2.433, "failures": [], "structure_from_the_learned_potential": {"cubic_cell_side_angstrom": 11.035, "positions_angstrom": {"Ge": [[1.215, 2.838, 0.263], [8.759, 2.158, 1.944], [0.392, 7.363, 5.543], [5.348, 7.248, 4.788], [3.229, 5.314, 7.772], [0.548, 6.046, 0.167]], "In": [[4.486, 1.666, 0.212], [3.769, 5.199, 10.967], [8.319, 0.144, 9.943], [8.54, 1.428, 6.517], [4.094, 1.168, 5.363], [2.394, 7.016, 2.875], [9.33, 3.335, 10.0], [2.513, 9.443, 10.993], [6.63, 10.032, 6.081], [6.631, 5.288, 8.765]], "O": [[2.89, 3.308, 0.259], [6.329, 3.73, 7.38], [8.161, 1.827, 8.633], [7.495, 9.719, 8.127], [1.203, 8.782, 6.27], [3.29, 4.667, 3.363], [5.277, 2.764, 4.702], [7.794, 4.704, 10.443], [3.078, 10.587, 6.224], [0.44, 10.793, 4.011], [0.673, 8.842, 0.51], [0.571, 6.299, 1.953], [9.728, 1.596, 3.22], [5.415, 8.357, 6.176], [1.29, 1.011, 7.608], [0.516, 3.729, 3.37], [8.562, 9.751, 2.827], [5.349, 10.699, 4.427], [9.342, 5.543, 4.619], [8.26, 8.68, 5.72], [2.103, 6.41, 10.608], [3.092, 8.922, 2.0], [2.86, 6.971, 7.463], [4.504, 8.615, 10.674], [4.532, 5.399, 9.011], [6.557, 4.548, 3.312], [0.085, 4.281, 0.312], [6.466, 0.977, 6.686], [10.844, 6.394, 6.838], [0.495, 3.61, 6.086], [2.038, 4.39, 8.697], [5.418, 4.278, 1.026], [2.355, 2.121, 4.496], [5.824, 5.856, 5.686], [4.081, 1.712, 7.59], [10.075, 3.733, 8.125], [6.795, 7.409, 8.872], [5.524, 2.834, 9.976], [6.113, 7.765, 3.32], [10.107, 8.462, 8.202], [9.975, 10.952, 6.403], [8.749, 6.454, 2.016], [8.506, 9.164, 10.956], [9.028, 1.707, 0.265], [4.44, 9.65, 8.088], [10.533, 8.14, 4.265], [4.45, 1.664, 2.228], [7.107, 1.668, 2.204], [8.463, 3.299, 5.665], [3.342, 4.382, 6.301], [0.435, 2.271, 9.838], [3.965, 6.426, 1.638], [1.813, 9.629, 8.782], [8.229, 5.827, 7.355], [10.185, 6.699, 10.425], [6.559, 7.07, 0.799], [3.192, 0.335, 10.32], [8.868, 3.937, 1.89], [6.295, 9.712, 1.587], [10.289, 10.652, 9.479], [8.032, 0.162, 4.768], [1.313, 6.184, 4.549], [6.18, 0.127, 9.929], [3.6, 7.6, 4.622], [1.055, 1.577, 1.433]], "Sn": [[7.215, 5.172, 1.355], [3.33, 8.617, 6.503], [0.919, 2.948, 7.978], [6.001, 1.944, 8.346], [4.819, 3.516, 2.836], [0.214, 10.19, 7.702], [4.919, 8.169, 1.597], [9.758, 4.784, 6.408], [6.777, 10.987, 3.101], [6.614, 4.092, 5.377], [10.201, 5.208, 2.93], [7.945, 8.284, 1.664], [3.072, 0.147, 8.286], [5.888, 9.186, 9.351], [0.709, 1.593, 3.383], [8.322, 7.838, 7.527], [10.326, 8.702, 10.213], [9.725, 9.958, 4.528], [2.014, 4.17, 4.803]]}}, "structure_relaxed_by_dft": {"cubic_cell_side_angstrom": 11.01, "positions_angstrom": {"Ge": [[1.236, 2.81, 0.265], [8.757, 2.155, 1.949], [0.388, 7.339, 5.533], [5.343, 7.232, 4.771], [3.228, 5.304, 7.758], [0.557, 6.03, 0.144]], "In": [[4.529, 1.616, 0.204], [3.771, 5.182, 10.95], [8.296, 0.154, 9.926], [8.518, 1.425, 6.508], [4.074, 1.164, 5.354], [2.377, 7.021, 2.866], [9.324, 3.34, 9.987], [2.48, 9.417, 10.968], [6.6, 10.019, 6.071], [6.623, 5.278, 8.751]], "O": [[2.913, 3.285, 0.293], [6.306, 3.733, 7.356], [8.135, 1.833, 8.621], [7.476, 9.717, 8.112], [1.196, 8.762, 6.261], [3.304, 4.637, 3.353], [5.285, 2.737, 4.685], [7.787, 4.704, 10.425], [3.066, 10.561, 6.212], [0.43, 10.765, 4.012], [0.64, 8.816, 0.528], [0.578, 6.279, 1.934], [9.701, 1.615, 3.26], [5.405, 8.332, 6.17], [1.278, 0.992, 7.575], [0.525, 3.723, 3.355], [8.54, 9.758, 2.801], [5.304, 10.659, 4.417], [9.333, 5.537, 4.613], [8.228, 8.652, 5.689], [2.119, 6.418, 10.576], [3.07, 8.917, 2.0], [2.85, 6.96, 7.439], [4.474, 8.593, 10.648], [4.531, 5.409, 8.995], [6.558, 4.547, 3.306], [0.098, 4.262, 0.288], [6.437, 0.986, 6.668], [10.842, 6.361, 6.839], [0.504, 3.595, 6.067], [2.036, 4.377, 8.689], [5.422, 4.26, 1.023], [2.355, 2.109, 4.484], [5.81, 5.842, 5.679], [4.05, 1.719, 7.585], [10.061, 3.708, 8.108], [6.78, 7.395, 8.858], [5.504, 2.854, 9.95], [6.109, 7.763, 3.304], [10.074, 8.432, 8.173], [9.932, 10.909, 6.387], [8.738, 6.459, 2.018], [8.466, 9.144, 10.929], [9.031, 1.699, 0.27], [4.439, 9.634, 8.071], [10.505, 8.118, 4.249], [4.484, 1.612, 2.229], [7.091, 1.691, 2.196], [8.45, 3.292, 5.651], [3.341, 4.364, 6.287], [0.467, 2.238, 9.808], [3.962, 6.408, 1.655], [1.804, 9.588, 8.774], [8.21, 5.813, 7.328], [10.159, 6.676, 10.376], [6.539, 7.059, 0.792], [3.167, 0.337, 10.305], [8.863, 3.935, 1.879], [6.259, 9.711, 1.579], [10.264, 10.627, 9.448], [7.989, 0.175, 4.749], [1.313, 6.163, 4.531], [6.146, 0.138, 9.936], [3.592, 7.588, 4.603], [1.035, 1.553, 1.437]], "Sn": [[7.208, 5.171, 1.356], [3.324, 8.6, 6.479], [0.931, 2.932, 7.955], [5.977, 1.959, 8.322], [4.824, 3.486, 2.82], [0.212, 10.152, 7.672], [4.896, 8.16, 1.589], [9.741, 4.766, 6.402], [6.719, 10.993, 3.091], [6.606, 4.086, 5.358], [10.188, 5.205, 2.922], [7.915, 8.275, 1.672], [3.059, 0.142, 8.275], [5.876, 9.167, 9.346], [0.706, 1.586, 3.385], [8.289, 7.823, 7.5], [10.285, 8.683, 10.188], [9.687, 9.935, 4.505], [2.02, 4.159, 4.785]]}}, "run_times": ["r²SCAN response to a field in our DFT code, 4 runs (100 atoms): 29 to 35 s each on one H100."]}